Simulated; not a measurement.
{"formula": "CaMg2F6", "space_group": "C2/m", "property": "Bader charges", "method": {"name": "r²SCAN, with Bader's analysis of the density", "program": "our DFT code", "known_error": "In our tests on over 100 crystals, our DFT code's and VASP's mean charges of an element differed by 0.01 e in the median, and by about 0.3 e at most, in perchlorates, where our DFT code's match a calculation with all the electrons."}, "notes": ["A Bader charge is not an oxidation state: in a salt it's usually smaller, and in an alloy it also counts how the atoms share the space.", "Our own script averages the atoms' charges, and gives any maximum of the density on a bond between two like atoms of a non-metal or metalloid to those atoms.", "The remaining notes are on the crystal's structure and ground state.", "The gap of a halide in r²SCAN is typically 25 to 35% too narrow, by our tests."], "structure": {"cell": {"a": 9.929, "b": 3.816, "c": 7.023, "beta": 118.04}, "sites": [["Ca", "2a", 0, 0, 0], ["Mg", "4i", 0.1732, 0, 0.5976], ["F", "4i", 0.0158, 0, 0.69], ["F", "4i", 0.2926, 0, 0.4208], ["F", "4i", 0.3482, 0, 0.8833]], "relaxed_in": "r²SCAN", "starting_structure": "a calculated one from the Alexandria database"}, "values": {"mean_charges_e": {"Ca": 1.71, "Mg": 1.79, "F": -0.88}, "mean_basin_volumes_Å3": {"Ca": 12.2, "Mg": 4.5, "F": 16.0}}, "ground_state": {"method": "r²SCAN", "program": "our DFT code", "energy_above_hull_meV_per_atom": 41, "magnetic_order": "none"}, "run_times": {"this_property": ["Our DFT code, r²SCAN single point with Bader charges (9 atoms, 360 k-points): 12 s on 4 vCPUs (AMD EPYC)."]}}